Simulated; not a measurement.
{"formula": "Ti6ZnSn", "space_group": "Pm-3", "property": "plasma frequency and Fermi velocity", "method": {"name": "r²SCAN", "program": "The DFT code and BoltzTraP2 26.3.1", "known_error": "In our tests on 28 metals, its plasma frequencies missed the measured ones by 13% in the median and were mostly too high, most of all in the magnets Fe and FeSn, at 1.7 and 2.6 times the measured."}, "notes": ["BoltzTraP2 interpolated the bands from 2263 irreducible k-points. The sums over the Fermi surface are at 300 K, without spin–orbit coupling, averaged over magnetic domains. The plasma frequency is Drude's, unscreened. All electrons are taken to have one mean free path λ, which isn't calculated. Correlations that make electrons heavier are left out.", "These are the figures of the magnetic order that is given, and can change much with that order."], "caution": "The crystal's structure or ground state is in some doubt; see the notes after the results.", "values": {"plasma_frequency_eV": 2.22, "rms_fermi_velocity_1e5_m_per_s": 1.72, "resistivity_times_mean_free_path_1e-16_ohm_m2": 19.3}, "structure": {"cell": {"a": 5.149}, "sites": [["Ti", "6f", 0.244, 0, 0.5], ["Zn", "1a", 0, 0, 0], ["Sn", "1b", 0.5, 0.5, 0.5]], "relaxed_in": "r²SCAN", "starting_structure": "a calculated one from the Open Quantum Materials Database"}, "ground_state": {"method": "r²SCAN", "program": "dft", "energy_above_hull_meV_per_atom": 35, "magnetic_order": "antiferromagnetic"}, "notes_on_the_results": {"notes": ["On their own k-mesh, these sums have 1.09 states per eV and atom at the Fermi level.", "The remaining notes are on the crystal's structure and ground state.", "DFT often gives a metal weak moments that the real one lacks, so this one's may not be real.", "In its magnetic order, a distortion strains the crystal by up to 0.3%, which is averaged out in the structure that is given."]}, "run_times": {"this_property": ["r²SCAN single point with band energies, 14 runs (16 atoms, 432 k-points, spin-polarised): from 63 s (bands at 63 k-points) to 3.2 min (bands at 452 k-points) on 16 vCPUs (AMD EPYC), summing to 31 min.", "BoltzTraP2, band interpolation and Boltzmann transport, 5 runs (16 atoms, 32 bands): from 5 s (63 irreducible k-points) to 52 s (2,263 irreducible k-points) on 4 vCPUs, summing to 84 s.", "Together these used 8.3 vCPU-hours."]}}